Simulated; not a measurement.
{"title": "On amorphous HfF₄, BCl₃ hands one Cl to one Hf atom, and leaves with one of the surface's halogen atoms", "sort": "barrier of a ligand exchange", "process": "A model of a step in thermal atomic layer etching. Materials and reagents are varied systematically, so this pair needn't be a known or workable etch.", "equation": "F* + BCl₃ → Cl* + BFCl₂", "notation": "A star marks what is bound to the surface. Each gas is the one written molecule, though some would condense or form dimers, as those of Al and Ga do strongly.", "surface": "amorphous HfF₄. The reacting atom is one of the top Hf atoms, chosen for its low coordination. It starts with 6 F as neighbours, of which 2 F are terminal. Only paths that hand the ligand to that atom were searched.", "series": [{"series": "On fluorides and fluorinated surfaces, BCl₃ hands one Cl to a metal atom, and leaves with one of the surface's halogen atoms", "what_changes": "the surface", "here": "amorphous HfF₄"}, {"series": "On surfaces of HfF₄, BCl₃ hands one Cl to a metal atom, and leaves with one of the surface's halogen atoms", "what_changes": "the face or the site", "here": "amorphous HfF₄"}, {"series": "On amorphous HfF₄, a reagent hands one Cl to one Hf atom, and leaves with one of the surface's halogen atoms", "what_changes": "the reagent", "here": "BCl₃"}, {"series": "On amorphous HfF₄, MCl₃ hands one Cl to one Hf atom, and leaves with one of the surface's halogen atoms", "what_changes": "the central atom M", "here": "B"}, {"series": "On amorphous HfF₄, BL₃ hands one L to one Hf atom, and leaves with one of the surface's halogen atoms", "what_changes": "the ligand L", "here": "Cl"}], "method": {"slab": "The slab is the lowest of 16 melts that were quenched within about 25 ps by the learned potential PET-MAD with D3(BJ). Both its sides were relaxed in r²SCAN+rVV10 before its lowest atoms were held. For this record DFT relaxed all but the 41 held atoms of the slab's 105 (Hf₂₁F₈₄), in a periodic cell of 11.80 by 11.80 Å at 90° (1.39 nm²) that is 27.5 Å high.", "dft": "Plane-wave PAW DFT, with a cutoff of 570 eV (around which the plane waves fade out), the Γ point alone, Gaussian smearing of 0.02 eV and a dipole correction. Each gas is one molecule in a box, at the same cutoff. Structures were converged on r²SCAN+rVV10's own forces, to 0.03 eV/Å unless a doubt says otherwise, by our optimiser, in which a learned potential only chooses the next point. Each energy is then a single point with a search for lower electronic states, magnetic ones included. The values in HSE06-D3(BJ), rev-vdW-DF2, RPBE and ωB97M-V are such single points on r²SCAN+rVV10's structures, and not those methods' own minima or saddles. RPBE has no dispersion term, so can put a state that dispersion binds, as it does a large adsorbed molecule, far too high. The values on a finer k-mesh are single points on the same structures.", "search": "Paths were searched with the potential PET-MAD (PET-MAD-S 1.6, learned from r²SCAN without spin), with D3(BJ) added. From 42 choices of reacting atoms it relaxed 223 poses with the bonds half made, tried to climb from 36 of them to saddles, and drove the bonds from 20 other starts, and found 49 paths, repeats included. The choices were of these sorts: B goes to a terminal F of the same Hf atom; B goes to a bridging F of the same Hf atom; B goes to a bridging F that isn't bonded to that Hf atom; B goes to a terminal F that isn't bonded to that Hf atom. 2 of the lowest paths were then tried in DFT. Each saddle has a negative curvature in DFT, and was followed down on both sides. A lower path, or another reaction altogether, may exist. Any barrier between the gas and the path's start wasn't searched for in DFT. Where a path's products lie above its saddle, it was ranked mostly by their energy in the potential. The chosen path began with the reagent's centre already on the anion, so DFT also sought the way there, by drawing that bond apart. The given path starts with the steps that it found. The potential also searched for deeper bound states, from about 30 starts in which the ligand had already passed. The lowest minimum of the search for adsorbed states was set aside by a later check, since the gas is already well on its way to a product there. DFT relaxed the deeper bound state itself from a given start, which came from a further such search.", "zero_point_terms": "They are harmonic, from the vibrations of 11 atoms at and around the reacting bonds, with all the others held.", "warnings": "The optimiser's points go through the program's interface for dynamics, which can warn of a trajectory's energy whenever the search jumps to an unrelated structure. A real change of electronic state at a given structure shows against its single point, and is then listed as a doubt."}, "known_errors": ["This sort missed our check against the temperatures at which chlorosilanes begin to exchange Cl for F on fluoride powders, which tests only an order. Over 14 cases, the path's highest point over the free reagent in r²SCAN+rVV10 put 16 of 22 like pairs (73%) in the measured order, where the mark was 75% and chance gives 50%. No other reagent or sort of surface was tested. Si(CH₃)₄, which doesn't react, lay above SiCl₄ on 5 of the 5 fluorides that have both values, where the mark was 5 of 6. No single step's measured barrier was found.", "A search with twice the effort and another seed led DFT to a highest saddle or a product over 0.1 eV lower in 8 of 28 repeated cases (by up to 1.19 eV), and to another sort of outcome in 3. On bare oxides alone, it found a lower one in 4 of 7. A finer k-mesh changed 14 cases' energies by 0.003 eV on average (0.4% of their mean size), and by at most 0.01.", "Molecules and crystals passed our check of the changes between like cases, against measured or tabulated enthalpies, which include the vibrations that these energies lack. r²SCAN+rVV10's mean errors, with their shares of the enthalpies' mean size, were 0.17 eV (5%) for 19 sublimations of halides, 0.10 eV (9%) for 13 gaseous dimers and adducts, 0.31 eV (33%) for 9 gas reactions that each exchange two to four F for Cl (half of it from InF₃ alone) and 0.33 eV (35%) for 4 reactions that form gaseous acetylacetonates. In the first two groups its values mostly lie above the enthalpies. On r²SCAN+rVV10's structures the four shares were 4, 8, 50 and 52% in HSE06-D3(BJ); 11, 10, 39 and 46% in rev-vdW-DF2; 43, 42, 41 and 53% in RPBE; 4, 5, 35 and 24% in ωB97M-V.", "Energies are electronic ones, extrapolated to no smearing, with no zero-point, thermal or entropy terms and no spin–orbit coupling. They hold for this slab and coverage, and the slab's size wasn't varied for this case."], "doubts": ["An amorphous surface has many unlike sites, and this is one site of one small model.", "Some of these results are doubtful; see the notes after them."], "reacting_bonds": {"site_and_mechanism": "B goes to a terminal F of the same Hf atom", "bonds_to_form": ["Cl107–Hf101", "B106–F58"], "bonds_to_break": ["B106–Cl107"], "bonds_free_to_break_or_stay": ["F58–Hf101"]}, "outcome": "Two saddles were found on the path. This path's largest rise is from the path's end to the products apart. Off this path, a larger rise is the leaving molecule's desorption (with any later settling of the surface), after the exchange, from the most strongly bound state that was found.", "values": [{"quantity": "barrier", "definition": "The energy of saddle 1 less that of the path's start. It's the path's largest rise from a minimum to a later saddle. Each method takes its own largest such value, among the sound states that it calculated, so in rev-vdW-DF2 and RPBE it's from intermediate 1 to saddle 2.", "eV": {"r²SCAN+rVV10": 0.02, "HSE06-D3(BJ)": 0.02, "rev-vdW-DF2": 0.02, "RPBE": 0.02, "ωB97M-V": 0.01, "r²SCAN+rVV10 on a finer k-mesh": 0.02}, "agreement": "The slab's 4 methods with dispersion span 0.01 eV.", "zero_point_term_to_add_eV": {"r²SCAN+rVV10": -0.01}}, {"quantity": "saddle's energy from the gas", "definition": "The energy of saddle 1 less that of the reactants apart. It's negative where the saddle lies below the gas's level.", "eV": {"r²SCAN+rVV10": -0.42, "HSE06-D3(BJ)": -0.31, "rev-vdW-DF2": -0.21, "RPBE": 0.66, "ωB97M-V": -0.38, "r²SCAN+rVV10 on a finer k-mesh": -0.42}, "agreement": "The slab's 4 methods with dispersion agree on the sign, and span 0.21 eV, or 50% of r²SCAN+rVV10's value. RPBE, without dispersion, has the opposite sign to r²SCAN+rVV10.", "zero_point_term_to_add_eV": {"r²SCAN+rVV10": 0.02}}, {"quantity": "reverse barrier", "definition": "The energy of saddle 1 less that of the path's end. It's the largest such rise on the way back from the path's end.", "eV": {"r²SCAN+rVV10": 0.32, "HSE06-D3(BJ)": 0.34, "rev-vdW-DF2": 0.24, "RPBE": 0.25, "ωB97M-V": 0.37, "r²SCAN+rVV10 on a finer k-mesh": 0.32}, "agreement": "The slab's 4 methods with dispersion span 0.13 eV, or 41% of r²SCAN+rVV10's value.", "zero_point_term_to_add_eV": {"r²SCAN+rVV10": -0.03}}, {"quantity": "largest rise", "definition": "Each method's own largest rise from one state to a later one, between the reactants and the products, among the path's states that it calculated. In r²SCAN+rVV10 it's from the path's end to the products apart.", "eV": {"r²SCAN+rVV10": 0.32, "HSE06-D3(BJ)": 0.21, "rev-vdW-DF2": 0.11, "RPBE": 0.66, "ωB97M-V": 0.32, "r²SCAN+rVV10 on a finer k-mesh": 0.32}, "agreement": "The slab's 4 methods with dispersion span 0.21 eV, or 66% of r²SCAN+rVV10's value.", "zero_point_term_to_add_eV": {"r²SCAN+rVV10": -0.02}}, {"quantity": "adsorption energy", "definition": "The energy of intermediate 1 less that of the reactants apart. It's negative where the gas binds. That state is a chemically bound adduct, with B106–F58 formed. Only places near the reacting sites were searched.", "eV": {"r²SCAN+rVV10": -0.68, "HSE06-D3(BJ)": -0.61, "rev-vdW-DF2": -0.43, "RPBE": 0.47, "ωB97M-V": -0.65, "r²SCAN+rVV10 on a finer k-mesh": -0.68}, "agreement": "The slab's 4 methods with dispersion agree on the sign, and span 0.25 eV, or 37% of r²SCAN+rVV10's value. RPBE, without dispersion, has the opposite sign to r²SCAN+rVV10.", "zero_point_term_to_add_eV": {"r²SCAN+rVV10": 0.04}}, {"quantity": "reaction energy", "definition": "The energy of the products apart less that of the reactants apart. It's negative where the step releases energy. The surface after was relaxed from this path's end, and may not be in its lowest form.", "eV": {"r²SCAN+rVV10": -0.42, "HSE06-D3(BJ)": -0.44, "rev-vdW-DF2": -0.34, "RPBE": -0.21, "ωB97M-V": -0.44, "r²SCAN+rVV10 on a finer k-mesh": -0.42}, "agreement": "The slab's 4 methods with dispersion agree on the sign, and span 0.10 eV, or 24% of r²SCAN+rVV10's value. RPBE, without dispersion, has the same sign as r²SCAN+rVV10.", "zero_point_term_to_add_eV": {"r²SCAN+rVV10": 0.02}}, {"quantity": "reaction energy before anything leaves", "definition": "The energy of the path's end less that of the reactants apart.", "eV": {"r²SCAN+rVV10": -0.74, "HSE06-D3(BJ)": -0.65, "rev-vdW-DF2": -0.45, "RPBE": 0.41, "ωB97M-V": -0.75, "r²SCAN+rVV10 on a finer k-mesh": -0.74}, "agreement": "The slab's 4 methods with dispersion agree on the sign, and span 0.30 eV, or 41% of r²SCAN+rVV10's value. RPBE, without dispersion, has the opposite sign to r²SCAN+rVV10.", "zero_point_term_to_add_eV": {"r²SCAN+rVV10": 0.05}}, {"quantity": "desorption energy of what leaves", "definition": "The energy of the products apart less that of the path's end. It includes the surface's relaxation afterwards, and no barrier to it was searched for.", "eV": {"r²SCAN+rVV10": 0.32, "HSE06-D3(BJ)": 0.21, "rev-vdW-DF2": 0.11, "RPBE": -0.61, "ωB97M-V": 0.32, "r²SCAN+rVV10 on a finer k-mesh": 0.32}, "agreement": "The slab's 4 methods with dispersion agree on the sign, and span 0.21 eV, or 66% of r²SCAN+rVV10's value. RPBE, without dispersion, has the opposite sign to r²SCAN+rVV10.", "zero_point_term_to_add_eV": {"r²SCAN+rVV10": -0.02}}, {"quantity": "energy of the deepest bound state that was found", "definition": "From the reactants apart. DFT relaxed it from a given start. The way into it wasn't calculated. In it the exchange is done, and the molecule that is to leave is still adsorbed. It has the bonds F29–B106 1.32, F58–B106 1.49, Hf101–Cl107 2.50, Hf101–Cl109 2.31, B106–Cl107 2.05 and B106–Cl108 1.76 Å.", "eV": {"r²SCAN+rVV10": -1.23, "HSE06-D3(BJ)": -1.12, "rev-vdW-DF2": -0.86, "RPBE": 0.21, "ωB97M-V": -1.2, "r²SCAN+rVV10 on a finer k-mesh": -1.23}, "agreement": "The slab's 4 methods with dispersion agree on the sign, and span 0.37 eV, or 30% of r²SCAN+rVV10's value. RPBE, without dispersion, has the opposite sign to r²SCAN+rVV10."}, {"quantity": "rise from that state", "definition": "The energy of the leaving gas and the surface after the step, less that state's. It is the leaving molecule's desorption (with any later settling of the surface), after the exchange, from the most strongly bound state that was found. It matters only if the molecule reaches that state. The other values count from the path's own states.", "eV": {"r²SCAN+rVV10": 0.81, "HSE06-D3(BJ)": 0.68, "rev-vdW-DF2": 0.52, "RPBE": -0.42, "ωB97M-V": 0.76, "r²SCAN+rVV10 on a finer k-mesh": 0.81}, "agreement": "The slab's 4 methods with dispersion span 0.29 eV, or 36% of r²SCAN+rVV10's value. RPBE, without dispersion, has the opposite sign to r²SCAN+rVV10."}], "rate_constants": {"about": "log₁₀ of rates in s⁻¹ over one saddle at one site, by harmonic transition-state theory. Each takes its method's energies, and r²SCAN+rVV10's quantum vibrations of the atoms that the zero-point terms cover, with those under 50 cm⁻¹ raised to that. The spread is that of the methods with dispersion. It isn't the whole error, since tunnelling, other paths, anharmonic motion and the other atoms' entropy are left out. None is given where a barrier is too low for the theory, or from a molecule that the method binds by under 3kT. They haven't been checked against measurements, and aren't rates of growth or etching.", "tables": [{"of": "From the gas over saddle 1. It's for a free site and an ideal gas at 1 Torr, and holds while adsorbed molecules mostly desorb again. None is given where they would mostly fill the site.", "rates": [{"celsius": 150, "log10_per_second": {"r²SCAN+rVV10": null, "HSE06-D3(BJ)": 3.7, "rev-vdW-DF2": 2.5, "RPBE": -7.8, "ωB97M-V": 4.6}}, {"celsius": 250, "log10_per_second": {"r²SCAN+rVV10": 4.2, "HSE06-D3(BJ)": 3.2, "rev-vdW-DF2": 2.2, "RPBE": -6.2, "ωB97M-V": 3.9}, "spread_in_decades": 2.0}, {"celsius": 350, "log10_per_second": {"r²SCAN+rVV10": 3.7, "HSE06-D3(BJ)": 2.9, "rev-vdW-DF2": 2.0, "RPBE": -5.0, "ωB97M-V": 3.4}, "spread_in_decades": 1.7}]}, {"of": "Backwards from the path's end over saddle 1. The molecule can desorb instead, so this doesn't rank gases by how readily they react.", "rates": [{"celsius": 150, "log10_per_second": {"r²SCAN+rVV10": 8.7, "HSE06-D3(BJ)": 8.5, "rev-vdW-DF2": null, "RPBE": null, "ωB97M-V": 8.1}}, {"celsius": 250, "log10_per_second": {"r²SCAN+rVV10": 9.4, "HSE06-D3(BJ)": 9.2, "rev-vdW-DF2": null, "RPBE": null, "ωB97M-V": 8.9}}, {"celsius": 350, "log10_per_second": {"r²SCAN+rVV10": 9.9, "HSE06-D3(BJ)": 9.7, "rev-vdW-DF2": null, "RPBE": null, "ωB97M-V": 9.5}}]}]}, "notes": ["The potential also found a route to the products apart with no saddle, whose top it puts at -0.4 eV, so the gas may be able to leave without crossing this one."], "states": {"about": "All of these are r²SCAN+rVV10's, unless a key names another method. An atom's number is its place in the cell, and a bonded neighbour is any atom within about 1.3 times the sum of the covalent radii, which at a saddle can be a mere contact. Energies count from the surface before the step, with any arriving gas far away. An imaginary wavenumber is from DFT's curvature along a direction that the optimiser's model gave, so its size is a lower limit. Stiff vibrations are the harmonic ones above 1300 cm⁻¹, of the atoms around the reacting bonds alone. A slab's gap and edges are those of the whole thin slab at its k-points, surface states and underside included, so they aren't the material's own. Where a molecule has no bound empty level, its LUMO is a state of its box. The dipole is the whole cell's, and is positive where its positive end is on top.", "in_order": [{"state": "the surface before the step", "is": "a minimum", "lengths_Å": {"F58–Hf101": 1.88}, "bonded_neighbours_Å": {"F58": "Hf101 1.88", "Hf101": "F58 1.88, F29 1.88, F81 2.06, F43 2.08, F40 2.08, F64 2.14"}, "bader_charges_e": {"F58": -0.68, "Hf101": 2.89}, "gap_eV": {"r²SCAN+rVV10": 6.51, "HSE06-D3(BJ)": 8.09}, "band_edges_from_the_vacuum_eV": {"r²SCAN+rVV10": {"highest_filled": -10.42, "lowest_empty": -3.9}, "HSE06-D3(BJ)": {"highest_filled": -11.54, "lowest_empty": -3.45}}, "dipole_e_Å": 0.31}, {"state": "the arriving gas", "is": "a molecule of BCl₃", "lengths_Å": {"B106–Cl107": 1.74}, "bonded_neighbours_Å": {"B106": "Cl107 1.74, Cl108 1.74, Cl109 1.74", "Cl107": "B106 1.74"}, "bader_charges_e": {"B106": 2.12, "Cl107": -0.71}, "homo_lumo_gap_eV": {"r²SCAN+rVV10": 5.6, "HSE06-D3(BJ)": 6.52}}, {"state": "the path's start", "is": "a minimum", "energy_eV": -0.44, "lengths_Å": {"Cl107–Hf101": 2.73, "B106–F58": 2.47, "B106–Cl107": 1.83, "F58–Hf101": 1.92}, "bonded_neighbours_Å": {"F58": "Hf101 1.92", "Hf101": "F29 1.88, F58 1.92, F43 2.06, F40 2.12, F64 2.13, F81 2.14, Cl107 2.73", "B106": "Cl109 1.71, Cl108 1.72, Cl107 1.83", "Cl107": "B106 1.83, Hf101 2.73"}, "bader_charges_e": {"F58": -0.7, "Hf101": 2.87, "B106": 2.13, "Cl107": -0.68, "sum over the atoms from the gas": 0.09}, "gap_eV": {"r²SCAN+rVV10": 5.25, "HSE06-D3(BJ)": 6.39}, "dipole_e_Å": 0.59}, {"state": "saddle 1", "is": "a saddle", "energy_eV": -0.42, "lengths_Å": {"Cl107–Hf101": 2.67, "B106–F58": 2.1, "B106–Cl107": 1.86, "F58–Hf101": 1.95}, "angles_deg": {"B106–Cl107–Hf101": 91, "F58–Hf101–Cl107": 71, "Cl107–B106–F58": 87, "Hf101–F58–B106": 108}, "imaginary_wavenumber_per_cm": 132, "bonded_neighbours_Å": {"F58": "Hf101 1.95", "Hf101": "F29 1.88, F58 1.95, F43 2.06, F40 2.12, F81 2.12, F64 2.12, Cl107 2.67", "B106": "Cl109 1.72, Cl108 1.73, Cl107 1.86", "Cl107": "B106 1.86, Hf101 2.67"}, "bader_charges_e": {"F58": -0.71, "Hf101": 2.87, "B106": 2.13, "Cl107": -0.67}, "gap_eV": {"r²SCAN+rVV10": 5.03, "HSE06-D3(BJ)": 6.17}, "dipole_e_Å": 0.5}, {"state": "intermediate 1", "is": "a minimum", "energy_eV": -0.68, "lengths_Å": {"Cl107–Hf101": 2.5, "B106–F58": 1.48, "B106–Cl107": 2.09, "F58–Hf101": 2.15}, "bonded_neighbours_Å": {"F58": "B106 1.48, Hf101 2.15", "Hf101": "F29 1.87, F43 2.04, F81 2.09, F40 2.11, F64 2.11, F58 2.15, Cl107 2.50", "B106": "F58 1.48, Cl109 1.75, Cl108 1.76, Cl107 2.09", "Cl107": "B106 2.09, Hf101 2.50"}, "bader_charges_e": {"F58": -0.82, "Hf101": 2.86, "B106": 2.17, "Cl107": -0.6}, "gap_eV": {"r²SCAN+rVV10": 4.41, "HSE06-D3(BJ)": 5.54}, "dipole_e_Å": 0.26}, {"state": "saddle 2", "is": "a saddle", "energy_eV": -0.67, "lengths_Å": {"Cl107–Hf101": 2.45, "B106–F58": 1.43, "B106–Cl107": 2.32, "F58–Hf101": 2.2}, "angles_deg": {"B106–Cl107–Hf101": 82, "F58–Hf101–Cl107": 70, "Cl107–B106–F58": 88, "Hf101–F58–B106": 118}, "imaginary_wavenumber_per_cm": 70, "bonded_neighbours_Å": {"F58": "B106 1.43, Hf101 2.20", "Hf101": "F29 1.87, F43 2.05, F81 2.09, F40 2.11, F64 2.12, F58 2.20, Cl107 2.45", "B106": "F58 1.43, Cl109 1.73, Cl108 1.74, Cl107 2.32", "Cl107": "B106 2.32, Hf101 2.45"}, "bader_charges_e": {"F58": -0.84, "Hf101": 2.85, "B106": 2.19, "Cl107": -0.59}, "gap_eV": {"r²SCAN+rVV10": 4.77, "HSE06-D3(BJ)": 5.92}, "dipole_e_Å": 0.43}, {"state": "the path's end", "is": "a minimum", "energy_eV": -0.74, "lengths_Å": {"Cl107–Hf101": 2.39, "B106–F58": 1.38, "B106–Cl107": 2.95, "F58–Hf101": 2.33}, "bonded_neighbours_Å": {"F58": "B106 1.38, Hf101 2.33", "Hf101": "F29 1.88, F43 2.06, F81 2.08, F64 2.11, F40 2.15, F58 2.33, Cl107 2.39", "B106": "F58 1.38, Cl109 1.71, Cl108 1.72", "Cl107": "Hf101 2.39"}, "bader_charges_e": {"F58": -0.85, "Hf101": 2.84, "B106": 2.26, "Cl107": -0.63}, "gap_eV": {"r²SCAN+rVV10": 5.23, "HSE06-D3(BJ)": 6.36}, "dipole_e_Å": 0.71}, {"state": "the surface after the step", "is": "a minimum", "lengths_Å": {"Cl107–Hf101": 2.31}, "bonded_neighbours_Å": {"Hf101": "F29 1.88, F81 2.06, F43 2.07, F40 2.08, F64 2.13, Cl107 2.31", "Cl107": "Hf101 2.31"}, "bader_charges_e": {"Hf101": 2.8, "Cl107": -0.6}, "gap_eV": {"r²SCAN+rVV10": 5.26, "HSE06-D3(BJ)": 6.4}, "band_edges_from_the_vacuum_eV": {"r²SCAN+rVV10": {"highest_filled": -9.15, "lowest_empty": -3.89}, "HSE06-D3(BJ)": {"highest_filled": -9.83, "lowest_empty": -3.43}}, "dipole_e_Å": 0.33}, {"state": "the leaving gas", "is": "a molecule of BCl₂F", "lengths_Å": {"B106–F58": 1.31}, "stiff_vibrations_per_cm": [1323], "bonded_neighbours_Å": {"F58": "B106 1.31", "B106": "F58 1.31, Cl109 1.74, Cl108 1.74"}, "bader_charges_e": {"F58": -0.84, "B106": 2.27}, "homo_lumo_gap_eV": {"r²SCAN+rVV10": 6.59, "HSE06-D3(BJ)": 7.53}}]}, "structures": {"about": "Positions in Å of the reacting groups and the atoms that hold them, with the vacuum along +z. The minima and saddles are r²SCAN+rVV10's. The slab is periodic in its plane, so two bonded atoms may be printed a cell apart.", "the path's start": "F29 11.47 6.22 16.37; F40 10.30 8.64 15.70; F43 10.90 7.37 13.73; F58 8.57 7.01 16.66; F64 8.44 6.85 13.86; F81 10.49 4.93 14.13; Hf101 9.92 6.58 15.37; B106 8.12 4.87 17.79; Cl107 8.91 4.22 16.28; Cl108 9.15 5.11 19.15; Cl109 6.42 5.04 17.82", "saddle 1": "F29 11.53 6.28 16.31; F40 10.26 8.63 15.69; F43 10.88 7.35 13.71; F58 8.59 6.97 16.72; F64 8.44 6.86 13.88; F81 10.49 4.92 14.13; Hf101 9.93 6.56 15.36; B106 8.21 5.20 17.79; Cl107 9.00 4.28 16.39; Cl108 9.23 5.49 19.16; Cl109 6.50 5.23 17.84", "saddle 2": "F29 11.54 6.24 16.26; F40 10.18 8.58 15.60; F43 10.88 7.26 13.67; F58 8.94 7.14 17.18; F64 8.43 6.97 13.91; F81 10.54 4.88 14.14; Hf101 9.94 6.50 15.32; B106 8.28 6.13 17.96; Cl107 8.54 4.67 16.17; Cl108 9.28 5.44 19.21; Cl109 6.58 6.37 18.12", "the path's end": "F29 11.35 6.24 16.45; F40 10.16 8.56 15.59; F43 10.92 7.21 13.71; F58 8.72 7.31 17.14; F64 8.46 7.07 13.86; F81 10.61 4.87 14.17; Hf101 9.87 6.45 15.31; B106 8.18 6.64 18.22; Cl107 8.40 4.70 16.00; Cl108 9.30 5.93 19.32; Cl109 6.49 6.70 18.41", "the deeper bound state": "F29 6.63 4.91 16.91; F40 10.22 8.59 15.64; F43 10.91 7.30 13.74; F58 8.71 4.83 15.92; F64 8.46 6.93 13.87; F81 10.47 4.90 14.14; Hf101 9.91 6.53 15.34; B106 7.92 5.10 17.15; Cl107 8.25 7.12 17.11; Cl108 8.67 4.40 18.58; Cl109 11.75 6.06 16.67"}, "notes_on_the_results": {"doubts": ["Off the path, the search met a minimum at -0.54 eV in r²SCAN+rVV10, in which bonds have already changed (F29–B106 and Hf101–Cl109 formed). So there may be an easier way, and no value counts from it.", "In intermediate 1 a ligand has all but passed to the reacting atom, so the adsorption energy includes most of its transfer."]}, "run_times": ["search for a molecule's low forms with the learned potential OrbMol-v2, 2 runs (4 atoms): 10 to 11 s each on 8 vCPUs (AMD EPYC).", "search for the step's paths with the learned potential PET-MAD and D3(BJ) (109 atoms): 3,601 s on 16 vCPUs (AMD EPYC).", "r²SCAN+rVV10 relaxation, with the learned potential PET-MAD choosing the steps, 15 runs (105 to 109 atoms): 44 to 187 s each on 16 vCPUs (AMD EPYC, AMD EPYC 9755, Intel Xeon, Intel Xeon 6975P-C).", "r²SCAN+rVV10 single point, with a search for lower electronic states, 26 runs (105 to 109 atoms): 84 to 1,210 s each on 16 vCPUs (AMD EPYC, AMD EPYC 9755, Intel Xeon, Intel Xeon 6975P-C).", "r²SCAN+rVV10 relaxation of a molecule in the DFT code, with the learned potential PET-MAD choosing the steps, 3 runs (4 atoms): 17 to 29 s each on 8 vCPUs (AMD EPYC, Intel Xeon).", "r²SCAN+rVV10 single point of a molecule in the DFT code, with a search for lower electronic states, 9 runs (4 atoms): 17 to 53 s each on 8 vCPUs (AMD EPYC).", "r²SCAN+rVV10 search for saddles and their ends in the DFT code, with the learned potential PET-MAD choosing the steps, 2 runs (109 atoms): 1,209 to 2,219 s each on 16 vCPUs (Intel Xeon).", "rev-vdW-DF2 single point of a molecule in the DFT code, with a search for lower electronic states, 4 runs (4 atoms): 12 to 36 s each on 8 vCPUs (AMD EPYC).", "RPBE single point of a molecule in the DFT code, with a search for lower electronic states, 4 runs (4 atoms): 7 to 18 s each on 8 vCPUs (AMD EPYC, Intel Xeon).", "HSE06-D3(BJ) single point of a molecule in the DFT code, with a search for lower electronic states, 4 runs (4 atoms): 13 to 36 s each on 8 vCPUs (AMD EPYC).", "ωB97M-V single point of a molecule in the DFT code, with a search for lower electronic states, 4 runs (4 atoms): 33 to 93 s each on 8 vCPUs (AMD EPYC, Intel Xeon).", "rev-vdW-DF2 single point, with a search for lower electronic states, 6 runs (105 to 109 atoms): 50 to 138 s each on 16 vCPUs (AMD EPYC, AMD EPYC 9755, Intel Xeon, Intel Xeon 6975P-C).", "RPBE single point, with a search for lower electronic states, 6 runs (105 to 109 atoms): 32 to 124 s each on 16 vCPUs (AMD EPYC, AMD EPYC 9755, Intel Xeon).", "HSE06-D3(BJ) single point, with a search for lower electronic states, 3 runs (105 atoms): 19 to 21 s each on one H200.", "ωB97M-V single point, with a search for lower electronic states, 3 runs (105 atoms): 39 to 47 s each on one H200.", "rev-vdW-DF2 single points on 6 structures in the DFT code, with a search for lower electronic states (109 atoms): 574 s on 16 vCPUs (Intel Xeon).", "RPBE single points on 6 structures in the DFT code, with a search for lower electronic states (109 atoms): 585 s on 16 vCPUs (Intel Xeon).", "HSE06-D3(BJ) single points on 6 structures in the DFT code, with a search for lower electronic states (109 atoms): 4,124 s on 16 vCPUs (Intel Xeon).", "ωB97M-V single points on 6 structures in the DFT code, with a search for lower electronic states (109 atoms): 26,446 s on 16 vCPUs (Intel Xeon).", "r²SCAN+rVV10 single points on 6 structures in the DFT code, with a search for lower electronic states (109 atoms): 3,207 s on 16 vCPUs (Intel Xeon).", "r²SCAN+rVV10 force constants by finite differences in the DFT code, 8 runs (105 to 109 atoms): 392 to 2,232 s each on 16 vCPUs (AMD EPYC, Intel Xeon, Intel Xeon 6975P-C).", "r²SCAN+rVV10 force constants by finite differences in the DFT code, 2 runs (4 atoms): 57 to 73 s each on 8 vCPUs (AMD EPYC).", "search for bound states with the learned potential PET-MAD and D3(BJ) (109 atoms): 425 s on 16 vCPUs (AMD EPYC).", "HSE06-D3(BJ) single point, with a search for lower electronic states, 3 runs (109 atoms): 21 to 23 s each on one H100.", "ωB97M-V single point, with a search for lower electronic states, 3 runs (109 atoms): 51 to 55 s each on one H100.", "search for low forms with the learned potential PET-MAD and D3(BJ) (105 atoms): 1,196 s on 16 vCPUs (AMD EPYC).", "r²SCAN+rVV10 relaxation of a molecule in the DFT code, with the learned potential OrbMol-v2 choosing the steps, 2 runs (4 atoms): 14 to 22 s each on 16 vCPUs (AMD EPYC)."]}